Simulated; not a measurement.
{"formula": "V3Ge", "space_group": "Pm-3n", "property": "magnetic moments under pressure", "method": {"name": "r²SCAN, from cells of slightly less and more volume with the shape and atoms relaxed, at 0 K", "program": "dft", "known_error": "In our tests of r²SCAN on three strongly magnetic metals, the net moment's fall with pressure was within 12% of the measured one in two of them, but three times too small in YFe₂, and in 29 crystals whose d ln m/d ln V was 1 or more, another meta-GGA found no magnetic order in half, and typically differed by a factor of two in the rest."}, "caution": "The crystal's structure or ground state is in some doubt; see the notes after the results.", "values": {"log_moment_slope_with_log_volume": -1.94, "hydrostatic_bulk_modulus_GPa": 197}, "measured": ["The measured bulk modulus is 170 GPa, at 300 K (quoted by Lu and Klein, arXiv:cond-mat/9704251, 1997).", "Crystals usually soften as they warm, so a modulus that is measured at room temperature tends to lie below the true one at 0 K.", "Measured: bulk modulus 173 GPa (4.2 K).", "Measured: bulk modulus 170 GPa (300 K).", "Measured: bulk modulus 176.7 GPa (A15, 4 K, adiabatic)."], "structure": {"cell": {"a": 4.735}, "sites": [["V", "6c", 0.25, 0, 0.5], ["Ge", "2a", 0, 0, 0]], "relaxed_in": "r²SCAN", "starting_structure": "a measured one from the Crystallography Open Database"}, "ground_state": {"method": "r²SCAN", "program": "dft", "energy_above_hull_meV_per_atom": 0, "magnetic_order": "ferromagnetic", "kind_of_order_is_decided_in_this_method": false}, "notes_on_the_results": {"notes": ["With 2% less and more volume (steps of 0.02 in ln V), and the shape and atoms relaxed, in the same magnetic order, the pressure changes by +4.11 and −3.78 GPa, which is a bulk modulus of 197 GPa.", "The integral of the spin density's size, which is 0.13 μB per atom, changes by +3.88% when squeezed and by −3.89% when stretched, so d ln m/d ln V is −1.94. The net moment changes by +0.020 and −0.020 μB per formula unit.", "The remaining notes are on the crystal's structure and ground state.", "The magnetic order is undecided, since the lowest states are too close to rank with confidence. DFT often gives a metal weak moments that the real one lacks, so this one's may not be real."]}, "run_times": {"this_property": ["r²SCAN relaxation in a fixed cell, 3 runs (8 atoms, 864 k-points, spin-polarised, 1 step): 8 to 15 s each on 16 vCPUs, summing to 31 s."]}}